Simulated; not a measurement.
{"formula": "Zr8ZnC4", "space_group": "I4/m", "property": "relaxed structure and formation energy", "method": {"name": "r²SCAN", "program": "dft", "known_error": "On alloys and other crystals with few anions or none in our tests, it missed measured formation enthalpies by 0.05 eV per atom and volumes by 1.5% on average. Its competing phases and elements may have used any of our builds. Put on one zero, their energies agreed within 0.13 meV per atom in nine of ten, but about one magnetic run in fifty ended in another state."}, "notes": ["A learned potential took the relaxation's first steps, and DFT finished it. No distortion of lower symmetry was looked for, except any that an order of spins or orbitals brings, so the crystal may be unstable against one.", "The hull is built from a list of measured and predicted phases of these elements, in the same method. Most of those were relaxed by a learned potential and then loosely by DFT, which in a few left the potential's cell as it was.", "In our tests the cohesive energies of 22 transition metals missed by 0.4 eV per atom on average, and a compound carries its elements' errors in proportion.", "The states at the Fermi level are averaged over about 0.1 eV.", "A label such as Zr1 counts that element's sites, in the structure's order.", "The formation energy is relative to ω-Zr (lower in r²SCAN than its usual form), hcp Zn and graphite.", "Our list of phases has no other structure of this formula, so none was compared."], "values": {"formation_energy_eV_per_atom": -0.649, "energy_above_hull_meV_per_atom": 91, "cohesive_energy_eV_per_atom": 6.61, "band_gap_eV": 0.0, "states_at_fermi_level_per_eV_per_atom": 0.57, "unenhanced_sommerfeld_coefficient_mJ_per_K2_per_mol_of_atoms": 1.34, "density_g_per_cm3": 6.27, "volume_Å3_per_atom": 17.19, "magnetic_order": "none", "dimensions_of_bonding": 3, "is_polar": false, "nearest_neighbours_Å": {"Zr–C": 2.29, "Zr–Zn": 3.19}, "neighbours": {"Zr1": "3 C (1 at 2.29 and 2 at 2.31 Å) and 12 Zr (11 at 3.15 to 3.37 and 1 at 3.79 Å)", "Zr2": "3 C (1 at 2.29 and 2 at 2.30 Å), 9 Zr at 3.15 to 3.37 Å and 2 Zn at 3.19 Å", "Zn": "8 Zr at 3.19 Å", "C": "6 Zr (2 at 2.29, 2 at 2.30 and 2 at 2.31 Å) [CZr₆ octahedron, angles 86 to 94°]"}, "shortest_distances_of_other_pairs_Å": {"Zn–Zn": 3.37}, "lowest_mixture_of_other_formulas": [{"formula": "Zr3C2", "space_group": "Fddd", "share_of_atoms": 0.385, "formation_energy_eV_per_atom": -0.885, "structure_is_from": "OQMD"}, {"formula": "Zr3ZnC", "space_group": "Cmcm", "share_of_atoms": 0.385, "formation_energy_eV_per_atom": -0.595, "structure_is_from": "Alexandria"}, {"formula": "Zr2C", "space_group": "Fd-3m", "share_of_atoms": 0.231, "formation_energy_eV_per_atom": -0.741, "structure_is_by_analogy": true}], "energy_above_that_mixture_meV_per_atom": 91}, "structure": {"cell": {"a": 11.518, "c": 3.369}, "sites": [["Zr", "8h", 0.0425, 0.3411, 0], ["Zr", "8h", 0.3155, 0.3536, 0], ["Zn", "2a", 0, 0, 0], ["C", "8h", 0.1549, 0.6803, 0]], "relaxed_in": "r²SCAN", "before_relaxation": {"source": "a calculated one from the Alexandria database", "space_group": "C2/m", "cell": {"a": 16.264, "b": 3.374, "c": 11.404, "beta": 133.89}, "sites": [["Zr", "4i", 0.0421, 0, 0.7089], ["Zr", "4i", 0.3118, 0, 0.9547], ["Zr", "4i", 0.3479, 0, 0.3904], ["Zr", "4i", 0.3495, 0, 0.6685], ["Zn", "2a", 0, 0, 0], ["C", "4i", 0.1532, 0, 0.4711], ["C", "4i", 0.3217, 0, 0.1653]]}}, "notes_on_the_results": {"notes": ["The crystal's relaxation began in space group C2/m with 13 atoms in the primitive cell, and ended within 0.03 Å of the higher symmetry of space group I4/m.", "Through its 3 C, Zr1 shares an edge with 1 Zr, and corners with 13 Zr (Zr–C–Zr 87 to 179°). Through its 3 C, Zr2 shares edges with 3 Zr, and corners with 9 Zr (Zr–C–Zr 90 to 179°). That count leaves out Zn.", "No lower state came from starting with parallel or opposed spins."]}, "run_times": {"relaxation_and_ground_state": ["The learned potential PET-MAD, first guess at the structure, which DFT may not use (13 atoms): 12 s on 4 vCPUs (Intel Xeon).", "r²SCAN single point, 3 runs (13 atoms): from 12 s (192 k-points, light settings) to 40 s (48 k-points, spin-polarised) on 4 vCPUs, summing to 66 s.", "r²SCAN single point, 9 runs (spin-polarised, light settings): from 11 s to 19 s (both of those: 13 atoms, 135 k-points) on 16 vCPUs, summing to 1.9 min.", "r²SCAN relaxation, 3 runs (13 atoms): from 14 s (480 k-points, 2 steps) to 16 s (192 k-points, 6 steps) on 16 vCPUs (AMD EPYC), summing to 46 s.", "r²SCAN single point with band energies (13 atoms, 192 k-points, bands at 314 k-points): 13 s on 16 vCPUs (AMD EPYC).", "Together these used 51 vCPU-minutes."]}}